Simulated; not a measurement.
{"series": "recombinative desorption, as the reaction changes (crystal: Si; face: (001)-2×1; cover of the other sites: none; site: neighbouring atoms of two dimers in one row; a guest atom: with one C atom in the nearest like top site that isn't bonded to the site)", "what_changes": "the reaction", "about": "These values are gathered from the members' own records, and the series may have further members that aren't given here. A pair of members is compared in the methods that have both. The methods disagree on it if two put it in opposite orders, each by more than any stated margin, and it's otherwise too close to tell if one is within that margin. Signs are counted likewise. A percentage is null where the mean size is within the margin. Agreement between methods doesn't show that they're right.", "quantities": [{"quantity": "the reaction energy, in eV", "methods_and_checks": ["Plane-wave PAW DFT on slabs in the DFT code, with no zero-point terms. A learned potential proposed the structures, r²SCAN+rVV10 converged them, and any other method is a single point on those. This sort of step missed our check against measurements. Against 6 measured barriers to the desorption of H₂ from Si, Ge and diamond, and of HCl and HBr from Ge, with zero-point terms added and the lowest of our mechanisms for each, r²SCAN+rVV10 was off by 0.33 eV on average (15% of their mean size), and too high in 4. On the same structures the error was 0.34 eV (15%) in HSE06-D3(BJ), 0.43 eV (19%) in rev-vdW-DF2, 0.49 eV (21%) in RPBE. Of 8 differences over 0.3 eV between those cases, r²SCAN+rVV10 had the right sign in 8, and was off by 0.63 eV (39%) on average. Most of the references rest on desorption peaks with an assumed prefactor, and are uncertain by about 15%. The largest misses, on diamond, are each for one mechanism. RPBE has no dispersion term, so can put a state that dispersion binds, as it does a large adsorbed molecule, far too high. The methods' agreement is therefore also counted without it."], "members": [{"member": "Cl* + H* → HCl(g), at neighbouring atoms of two dimers in one row (Si–Cl and Si–H)", "note": "Its own record lists a doubt.", "r²SCAN+rVV10": 2.83, "HSE06-D3(BJ)": 2.7, "rev-vdW-DF2": 2.38, "RPBE": 2.08}, {"member": "H* + H* → H₂(g), at neighbouring atoms of two dimers in one row (Si–H and Si–H)", "note": "Its own record lists a doubt. In one of its states a bare dimer is flat, and the methods disagree on what that costs.", "r²SCAN+rVV10": 2.01, "HSE06-D3(BJ)": 1.9, "rev-vdW-DF2": 1.55, "RPBE": 1.43}], "agreement": {"margin": 0.03, "all methods but RPBE": {"on_each_member's_sign": {"agree": 2, "disagree": 0}, "on_each_pair's_order": {"agree": 1, "disagree": 0}}, "all methods": {"on_each_member's_sign": {"agree": 2, "disagree": 0}, "on_each_pair's_order": {"agree": 1, "disagree": 0}}, "HSE06-D3(BJ) against r²SCAN+rVV10": {"on_each_member's_sign": {"agree": 2, "disagree": 0}, "on_each_pair's_order": {"agree": 1, "disagree": 0}, "mean_difference": -0.12, "mean_absolute_difference_as_percent_of_the_mean_size": 5.0, "mean_absolute_difference_in_changes_between_members_as_percent_of_their_mean_size": 2.4}, "rev-vdW-DF2 against r²SCAN+rVV10": {"on_each_member's_sign": {"agree": 2, "disagree": 0}, "on_each_pair's_order": {"agree": 1, "disagree": 0}, "mean_difference": -0.455, "mean_absolute_difference_as_percent_of_the_mean_size": 18.8, "mean_absolute_difference_in_changes_between_members_as_percent_of_their_mean_size": 1.2}, "RPBE against r²SCAN+rVV10": {"on_each_member's_sign": {"agree": 2, "disagree": 0}, "on_each_pair's_order": {"agree": 1, "disagree": 0}, "mean_difference": -0.665, "mean_absolute_difference_as_percent_of_the_mean_size": 27.5, "mean_absolute_difference_in_changes_between_members_as_percent_of_their_mean_size": 20.7}}}]}